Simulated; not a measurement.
{"step": "CHCH2CCCHCHC* → CHCHCCCHCHC* + H*", "face": "Ir(211)", "about": "Part of a network of reactions for the thermal atomic layer deposition of Ir on itself. The slab was cut from the crystal at rev-vdW-DF2's lattice (a = 3.859 Å), and is 8.5 Å thick, with its lowest 50% of atoms held. It has (111) terraces three atoms wide, between (100) steps. In rev-vdW-DF2's tests of this slab with Cl, CO and an adatom, a finer k-mesh than the energies' moved an energy of adsorption by up to 0.008 eV (0.4%), a wider cell (where the site was the same) by 0.009 eV (0.5%), and more held layers by 0.02 eV (1.2%), where the percentages are of those energies' mean size.", "method": "Plane-wave PAW DFT in our DFT code. rev-vdW-DF2 made the structures and vibrations, from starts that learned potentials proposed, and r²SCAN+rVV10, optB88-vdW and RPBE are single points on those structures. optB88-vdW is close kin to rev-vdW-DF2, so their agreement shows little, and RPBE has no dispersion, so it binds large fragments too weakly. A star marks what is adsorbed. Each fragment is alone in its cell on a clean face, where a film that grows is crowded and rough. Energies are electronic, with no zero-point energy unless they say so. The slab is Ir72, with its lowest 36 atoms held, in a cell of 1.09 nm² by 25 Å, with a dipole correction. Its k-mesh is 2×2 shifted for structures and 3×3 shifted for energies, which are extrapolated from a Gaussian smearing of 0.2 eV. Each energy had a search for lower electronic states. rev-vdW-DF2's also tested for a magnet, and the other methods have spin only where it found one. Wavenumbers are with the slab held still, so by the reduced mass the stretch of a bond to one of its atoms is too low, by up to about half where that atom is much the lighter. Reactants and products are each at their lowest found, and apart, from runs that aren't among those timed here. Atoms count as bonded within 1.22 times the sum of their covalent radii plus 0.1 Å, and hollows of different stacking aren't told apart.", "search": "The learned potential PET-MAD began 18 scans and 40 guesses with the bonds half made, and refined the lowest, which it also tried at 24 other places. Another learned potential climbed from 32 copies of the lowest tops. DFT tried 4 of the lowest paths, and a lower one may exist. Moves between sites and conformers are taken to be faster than the step. One calculator jumped between all these structures, which is the likely cause of any warning on its trajectory's energy.", "known_errors": ["Against 15 barriers of small molecules on Ru, Rh, Ir and NiAl, derived from measurements (three are those of functionals that match molecular beams, one of them RPBE), the mean absolute error was 0.41 eV (46% of the mean size) in rev-vdW-DF2, 0.50 (55%) in r²SCAN+rVV10, 0.35 (39%) in optB88-vdW and 0.16 (18%) in RPBE. On average rev-vdW-DF2 put the 7 from the gas 0.56 eV (77%) too low, the 5 splittings on the surface 0.29 eV (31%) too low and the 3 recombinations 0.28 eV (22%) too high. In rev-vdW-DF2, 29 differences between them of over 0.2 eV (0.87 on average) were 58% off, and 86% had the right sign. So rev-vdW-DF2 missed our pass mark (0.2 eV and 25%, with differences under 50% off and 85% right in sign). RPBE met it. Trends between faces are barely tested. No measured case had a halogen, a precursor or a large ligand, or was on Mo or a silicide.", "A random 162 steps were searched again on PET-MAD alone, about three times as hard and from another seed. In rev-vdW-DF2 its top was over 0.1 eV lower (about 14% of a typical barrier) in 24, and that much higher in 11. Only 10 of the lower ones were converged saddles that lead to the products, and those were at most 0.5 eV lower.", "As a test of the program alone, VASP made r²SCAN+rVV10 single points on the same structures for 1099 steps of smaller fragments without spin. Its barriers differed from our DFT code's by a mean 0.004 eV (0.6% of their mean size), and by at most 0.03."], "outcome": "The top is a saddle that was converged on DFT's forces, with a negative curvature along its mode. DFT relaxations from its two sides gave the structures before and after it. Those could stop at 0.05 eV/Å, so either may be a shelf and no true minimum.", "top_above_the_reactants_eV": {"rev-vdW-DF2": 0.79, "r²SCAN+rVV10": 0.85, "optB88-vdW": 0.65, "RPBE": 0.73, "range": "0.20 eV, 26% of their mean size (0.20 eV without RPBE)"}, "reaction_energy_eV": {"rev-vdW-DF2": -0.32, "r²SCAN+rVV10": -0.43, "optB88-vdW": -0.39, "RPBE": -0.33, "range": "0.11 eV, 30% of their mean size (0.11 eV without RPBE)", "signs": "agree"}, "rates": {"about": "By transition-state theory, at kT/h over the highest in free energy of the top and the two sides, with no tunnelling, diffusion or count of equivalent paths. Where two fragments meet, a constant is per site, and is to be multiplied by both coverages. The adsorbate's atoms vibrate harmonically on a rigid slab, with imaginary modes and those under 50 cm⁻¹ raised to that, which understates the entropy of what is loosely bound.", "°C": [200, 300, 400], "forward": {"rev-vdW-DF2_zero_point_change_to_the_top_eV": -0.17, "rev-vdW-DF2_prefactor_over_the_top_at_300_°C_per_s": "3.2e+13", "log10_rate_constant_per_s": {"rev-vdW-DF2": [6.8, 8.1, 9.0], "r²SCAN+rVV10": [6.1, 7.5, 8.5], "optB88-vdW": [8.3, 9.3, 10.0], "RPBE": [7.4, 8.6, 9.4], "range": [2.2, 1.8, 1.5], "range_without_RPBE": [2.2, 1.8, 1.5]}}, "backward": {"rev-vdW-DF2_zero_point_change_to_the_top_eV": -0.06, "rev-vdW-DF2_prefactor_over_the_top_at_300_°C_per_s": "1.6e+13", "log10_rate_constant_per_s": {"rev-vdW-DF2": [2.0, 4.0, 5.4], "r²SCAN+rVV10": [0.1, 2.5, 4.1], "optB88-vdW": [2.7, 4.6, 5.9], "RPBE": [2.4, 4.4, 5.7], "range": [2.6, 2.1, 1.8], "range_without_RPBE": [2.6, 2.1, 1.8]}}}, "in_rev-vdW-DF2": {"apart": {"CHCH2CCCHCHC*": "C to 3 Ir; C to 1 Ir (×2); C to 2 Ir (×3)", "CHCHCCCHCHC*": "C to 2 Ir (×4); C to 1 Ir", "H*": "H to 2 Ir"}, "along_the_path": {"before": {"eV_against_the_top_on_the_structures_mesh": -0.62, "parting_C8–H9_Å": 1.11, "bonded": "C to 2 Ir (×3); C to 1 Ir"}, "top": {"eV_against_the_top_on_the_structures_mesh": 0.0, "parting_C8–H9_Å": 1.63, "bonded": "C to 2 Ir (×3); C to 1 Ir; H to 1 Ir"}, "after": {"eV_against_the_top_on_the_structures_mesh": -0.66, "parting_C8–H9_Å": 2.79, "bonded": "C to 2 Ir (×4); C to 1 Ir; H to 1 Ir"}}, "at_the_top": {"bonds_to_the_slab_Å": {"C1–Ir(s)": [1.93, 2.02], "C6–Ir(s)": [2.1], "C7–Ir(s)": [2.08, 2.12], "H9–Ir(s)": [1.72], "C11–Ir(s)": [2.1, 2.11]}, "own_bonds_Å": {"C1–C2": 1.41, "C2–C4": 1.4, "C4–C6": 1.42, "C6–C7": 1.45, "C7–C8": 1.46, "C8–C11": 1.47}, "bader_charge_e": -0.75, "bader_charges_e": {"C1": -0.34, "C2": 0.01, "C4": 0.01, "C6": -0.16, "C7": -0.22, "C8": -0.01, "C11": -0.21}, "work_function_eV": {"clean": 5.53, "with_it": 4.85}, "d_band_centre_of_the_bonded_atoms_when_clean_eV": -2.05, "largest_move_of_a_slab_atom_Å": 0.2, "wavenumbers_cm-1": "816i 82 178 238 293 332 364 387 415 443 450 474 496 583 654 737 746 771 807 868 879 901 1015 1067 1095 1161 1177 1236 1294 1344 1360 1405 2960 2982 3046 3075", "structure_Å": "C1 0.00 0.00 1.29; C2 0.26 0.98 2.26; H3 1.05 0.86 3.00; C4 -0.53 2.13 2.18; H5 -0.37 2.99 2.85; C6 -1.48 2.18 1.13; C7 -2.42 3.20 0.70; C8 -3.08 4.32 1.37; H9 -2.16 5.58 0.90; H10 -2.91 4.44 2.46; C11 -4.33 4.87 0.84; H12 -4.74 5.66 1.49; Ir(s) -1.59 0.36 0.10; Ir(s) 0.51 -1.44 0.11; Ir(s) -2.23 3.70 -1.35; Ir(s) -3.81 1.83 -0.03; Ir(s) -1.87 6.33 -0.62; Ir(s) -4.34 5.44 -1.19; Ir(s) -5.83 3.64 0.02"}}, "run_times": ["a search for a fragment's poses with the learned potential PET-MAD (84 atoms): 614 s on 16 vCPUs (AMD EPYC).", "a search for a step's saddles with the learned potential PET-MAD (84 atoms): 1,031 s on 16 vCPUs (AMD EPYC).", "rev-vdW-DF2 search for a saddle and its ends in our DFT code, with the learned potential PET-MAD choosing the steps, 2 runs (84 atoms): 578 to 951 s each on 16 vCPUs (AMD EPYC).", "rev-vdW-DF2 relaxation of a slab in our DFT code (72 atoms): 37 s on 16 vCPUs (AMD EPYC).", "rev-vdW-DF2 single point on a slab in our DFT code, with a search for lower electronic states, 3 runs (72 to 84 atoms): 23 to 1,296 s each on 16 vCPUs (AMD EPYC, Intel Xeon).", "r²SCAN+rVV10 single point on a slab in our DFT code, with a search for lower electronic states, 2 runs (72 to 84 atoms): 120 to 697 s each on 16 vCPUs (AMD EPYC, Intel Xeon).", "optB88-vdW single point on a slab in our DFT code, with a search for lower electronic states, 2 runs (72 to 84 atoms): 48 to 61 s each on 16 vCPUs (AMD EPYC).", "RPBE single point on a slab in our DFT code, with a search for lower electronic states, 2 runs (72 to 84 atoms): 37 to 47 s each on 16 vCPUs (AMD EPYC).", "searches for saddles and their ends with a learned potential, and not DFT (84 atoms): 35 s on one shared H100.", "rev-vdW-DF2 force constants of an adsorbate by finite differences in our DFT code, 2 runs (84 atoms): 610 to 1,063 s each on 16 vCPUs (AMD EPYC, Intel Xeon)."]}